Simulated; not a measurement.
{"material": "amorphous Ti₀.₇Sc₀.₃O₁.₅₉N₀.₁₈ on monolayer MoS₂", "family": "amorphous insulators on monolayer channels", "design": {"channel": "MoS2", "host": "Ti", "guest": "Sc", "share": 0.3, "nitrogen": 0.1}, "what": "one periodic stack of amorphous Ti₀.₇Sc₀.₃O₁.₅₉N₀.₁₈ and monolayer MoS₂, with two interfaces", "formula": "Mo12Sc13Ti30H8N9O70S24", "method": "A stack is periodic, with one perfect trigonal prismatic sheet of 12 formula units between the two faces of a film of the insulator. The film was melted and quenched alone by the learned potential PET-MAD, with every mass set to 25 u, and four hydrogens on each face, which extra anions balance (two H₂O in an oxide). Restraints kept it within 21 Å, the anions apart, and each hydrogen on an anion near its face. That potential, with D3's dispersion, laid the sheet on the film and set the stack's height. Then r²SCAN+rVV10 relaxed its atoms for up to about eight steps at Γ, and r²SCAN at one other k-point lined up the sheet and the film's middle by the potentials at their atoms. The insulator's edges are medians over 6 cells of the glass alone, which PET-MAD quenched and r²SCAN relaxed. They are from PBE0 with 1/ε∞ of exact exchange, in one snapshot of PET-MAD's zero-point and 300 K vibrations. The sheet is cut from the 2H crystal, as r²SCAN+rVV10 relaxes that. Its edges are the free sheet's in HSE06, each moved as spin–orbit coupling moves r²SCAN's. The code is our DFT code, but for the crystal, the spin–orbit shifts and the glass's ε∞, which are VASP's.", "check_against_measurements": {"summary": "This method failed its check, against 20 barriers for holes by photoemission on MoS₂ and WS₂ of one or more layers. A change of insulator was 1.31 eV off (root mean square), where 0.5 was allowed and predicting no change gives 1.28. The values were 1.0 eV off, and the worst, one each of TiO₂ and ZnO, 2.5 eV. Three changes of channel on silica were 0.95 eV off, against 0.57. Six conduction edges by internal photoemission were from 0.4 eV too low to 1.4 eV too high. These figures are from before hydrogen was tethered to the anions in the melt. The channel's gap, which the barrier for electrons subtracts, is unchecked, as are the density, the permittivity and the bonds.", "properties": {}}, "caveats": ["The barriers rest on the dipoles of the film's faces, which the potential and the assumed amount of hydrogen set, and the standard errors leave that out. The potential feels no long-range field, and nothing keeps a film unpolarised. So a stack's barriers are for the film's middle, between faces whose own can differ by 2 eV. An insulator that is grown on a sheet may meet it quite differently, and its screening of the sheet's gap isn't included.", "A stack has a gap if r²SCAN gives it over 0.3 eV at its one k-point. The others are averaged in, and the mean is unsound if they are the majority.", "By our own rule, a cell is partly crystallised if its cations' strongest Bragg peak is over half a perfect crystal's. Glassy ones have 0.15 to 0.4 of it, and some lie between.", "The hybrid's gaps of these glasses can miss those of real films by about 2 eV either way. Silica's is 9.9 eV against a measured 8.9 (Afanas'ev and Stesmans, 2000).", "The quick quench leaves defects in some films, such as molecules of water, or silicon with under four anions."], "against_photoemission": "This very pair wasn't compared. In the check's TiO₂ on monolayer MoS₂, the barrier for holes is within 0.1 eV of one group's measured value. In the check's TiO₂ on multilayer MoS₂, the barrier for holes is 2.49 eV above one group's measured value. Those two groups' measurements conflict by about 2.5 eV, once the calculated change with thickness is allowed for. Nitrogen moves the valence edge, and this design may miss by another amount.", "this_stack": {"electron_barrier_ev": 0.908, "hole_barrier_ev": 1.103, "r2scan_gap_at_one_k_point_ev": 1.967}, "mean_of_all_stacks": {"electron_barrier_ev": 0.881, "hole_barrier_ev": 1.134, "percent_with_a_gap": 100.0}, "partly_crystallised": false, "strongest_bragg_peak_of_the_cations": 0.179, "closest_pair_across_without_hydrogen": {"atoms": "S–O", "angstrom": 3.17}, "hydrogens_on_no_anion": 0, "oxygens_with_two_or_more_hydrogens": 0, "quench_ps": 14.4, "structure_from_learned_potential": {"lattice_angstrom": [[11.0, 0.0, 0.0], [-5.5, 9.526, 0.0], [0.0, 0.0, 24.905]], "sites_fractional": [["Mo", 0.1604, 0.6686, 0.0513], ["S", 0.8282, 0.3354, 0.9906], ["S", 0.8285, 0.3349, 0.1144], ["Mo", 0.3271, 0.0006, 0.0523], ["S", 0.9936, 0.6682, 0.9895], ["S", 0.9946, 0.6675, 0.1145], ["Mo", 0.1605, 0.1673, 0.0523], ["S", 0.828, 0.8343, 0.9899], ["S", 0.8272, 0.8339, 0.1149], ["Mo", 0.329, 0.5009, 0.0512], ["S", 0.994, 0.1661, 0.9897], ["S", 0.9944, 0.1679, 0.1146], ["Mo", 0.4943, 0.834, 0.0522], ["S", 0.161, 0.5009, 0.9891], ["S", 0.1612, 0.5013, 0.1119], ["Mo", 0.4946, 0.3345, 0.0521], ["S", 0.1596, 0.0003, 0.9904], ["S", 0.1605, 0.001, 0.115], ["Mo", 0.6613, 0.6677, 0.0521], ["S", 0.3276, 0.3328, 0.9894], ["S", 0.3279, 0.3349, 0.1143], ["Mo", 0.8279, 0.0006, 0.0524], ["S", 0.4958, 0.6689, 0.9893], ["S", 0.4942, 0.6675, 0.1143], ["Mo", 0.661, 0.167, 0.0524], ["S", 0.3284, 0.8352, 0.9895], ["S", 0.3272, 0.8337, 0.1144], ["Mo", 0.8279, 0.502, 0.0522], ["S", 0.4942, 0.1676, 0.9899], ["S", 0.4943, 0.1683, 0.1147], ["Mo", 0.9937, 0.8336, 0.0525], ["S", 0.661, 0.5011, 0.9898], ["S", 0.6609, 0.5013, 0.1145], ["Mo", 0.994, 0.3327, 0.0516], ["S", 0.6613, 0.9999, 0.9902], ["S", 0.6609, 0.0006, 0.1149], ["Ti", 0.3938, 0.5842, 0.381], ["Ti", 0.1439, 0.8872, 0.819], ["O", 0.5615, 0.1849, 0.5586], ["Ti", 0.5752, 0.0271, 0.5902], ["Ti", 0.1635, 0.4647, 0.3007], ["Ti", 0.2042, 0.2405, 0.3534], ["O", 0.8879, 0.9279, 0.3553], ["O", 0.8084, 0.9551, 0.445], ["O", 0.5018, 0.4314, 0.7399], ["O", 0.8433, 0.4867, 0.4163], ["O", 0.7645, 0.1327, 0.6063], ["O", 0.0828, 0.7314, 0.682], ["O", 0.0707, 0.1661, 0.4038], ["O", 0.0878, 0.0731, 0.6783], ["O", 0.2251, 0.0874, 0.3388], ["Ti", 0.8428, 0.38, 0.3528], ["Ti", 0.9911, 0.097, 0.7486], ["O", 0.0157, 0.4887, 0.3264], ["O", 0.0736, 0.5162, 0.7315], ["Ti", 0.1882, 0.6606, 0.5325], ["O", 0.5735, 0.3282, 0.467], ["Ti", 0.9283, 0.5331, 0.6809], ["O", 0.4791, 0.5044, 0.4805], ["O", 0.929, 0.193, 0.7107], ["O", 0.241, 0.6498, 0.6078], ["Ti", 0.8983, 0.7099, 0.5705], ["Sc", 0.9498, 0.2964, 0.5759], ["O", 0.7478, 0.3965, 0.6992], ["O", 0.7621, 0.5856, 0.5171], ["Sc", 0.6437, 0.4974, 0.4085], ["Ti", 0.7023, 0.8862, 0.7616], ["Ti", 0.1972, 0.9314, 0.5181], ["O", 0.5759, 0.6176, 0.3659], ["Ti", 0.8065, 0.6617, 0.7979], ["O", 0.9512, 0.3893, 0.6475], ["O", 0.1063, 0.9777, 0.764], ["Ti", 0.4755, 0.8194, 0.4829], ["O", 0.3632, 0.6219, 0.7927], ["O", 0.5816, 0.6926, 0.6888], ["Sc", 0.9508, 0.3915, 0.4658], ["O", 0.9634, 0.7647, 0.8393], ["O", 0.6563, 0.7053, 0.7907], ["O", 0.2412, 0.0107, 0.8716], ["O", 0.4151, 0.9741, 0.3733], ["O", 0.6664, 0.9709, 0.7044], ["O", 0.3567, 0.6528, 0.5166], ["N", 0.8437, 0.0373, 0.8025], ["O", 0.6725, 0.4, 0.3407], ["Sc", 0.4067, 0.1491, 0.6138], ["Ti", 0.2595, 0.9805, 0.3868], ["Sc", 0.9948, 0.9628, 0.4237], ["Ti", 0.2503, 0.8276, 0.6411], ["O", 0.8573, 0.902, 0.7156], ["Ti", 0.4729, 0.58, 0.7489], ["O", 0.3731, 0.2774, 0.6581], ["O", 0.8004, 0.7031, 0.4187], ["O", 0.4513, 0.5619, 0.5927], ["O", 0.081, 0.822, 0.3968], ["Sc", 0.8781, 0.1169, 0.3497], ["O", 0.0487, 0.6066, 0.4798], ["O", 0.5487, 0.1083, 0.661], ["O", 0.5699, 0.9325, 0.8015], ["Sc", 0.5231, 0.478, 0.6487], ["N", 0.2574, 0.8121, 0.7934], ["O", 0.2476, 0.2807, 0.5056], ["Ti", 0.3759, 0.2611, 0.4638], ["Sc", 0.1119, 0.3674, 0.6894], ["Ti", 0.2808, 0.4572, 0.4956], ["N", 0.0062, 0.8396, 0.4986], ["N", 0.7267, 0.4797, 0.8214], ["O", 0.0646, 0.2598, 0.3097], ["Ti", 0.7882, 0.0085, 0.5118], ["Sc", 0.7359, 0.8692, 0.6423], ["Ti", 0.0672, 0.0801, 0.6049], ["O", 0.3247, 0.6602, 0.3316], ["O", 0.0945, 0.2582, 0.613], ["O", 0.6114, 0.9992, 0.5127], ["N", 0.6658, 0.9376, 0.3402], ["O", 0.1657, 0.2562, 0.7532], ["Sc", 0.4744, 0.9931, 0.7348], ["O", 0.1818, 0.5029, 0.2326], ["O", 0.3712, 0.9488, 0.5868], ["Ti", 0.4733, 0.8657, 0.3375], ["O", 0.6311, 0.7815, 0.5129], ["O", 0.8741, 0.2687, 0.3989], ["O", 0.835, 0.3726, 0.5309], ["N", 0.2666, 0.0604, 0.4547], ["O", 0.1157, 0.4497, 0.5274], ["O", 0.7028, 0.18, 0.8822], ["Sc", 0.7608, 0.2069, 0.6833], ["O", 0.1163, 0.7655, 0.5707], ["O", 0.7815, 0.2253, 0.3026], ["O", 0.2366, 0.4752, 0.4278], ["O", 0.884, 0.9945, 0.5742], ["O", 0.7282, 0.7013, 0.5993], ["N", 0.4929, 0.7727, 0.4143], ["Ti", 0.2536, 0.6589, 0.747], ["Ti", 0.0206, 0.8629, 0.6957], ["N", 0.3219, 0.5307, 0.6957], ["O", 0.5573, 0.8533, 0.6088], ["Ti", 0.9502, 0.6877, 0.4442], ["O", 0.2653, 0.9884, 0.6765], ["O", 0.8822, 0.5737, 0.6146], ["Ti", 0.4018, 0.6716, 0.6424], ["O", 0.8779, 0.6758, 0.7296], ["O", 0.9769, 0.8641, 0.6248], ["Sc", 0.2853, 0.1702, 0.7252], ["O", 0.4569, 0.9109, 0.2676], ["O", 0.3082, 0.431, 0.3262], ["N", 0.3642, 0.7971, 0.692], ["O", 0.213, 0.07, 0.5698], ["O", 0.9076, 0.1918, 0.5029], ["O", 0.5685, 0.4094, 0.5822], ["O", 0.6926, 0.1922, 0.7648], ["O", 0.2998, 0.8336, 0.4914], ["Ti", 0.6662, 0.3657, 0.5328], ["Ti", 0.7177, 0.1014, 0.821], ["Ti", 0.6994, 0.82, 0.3832], ["O", 0.4309, 0.1458, 0.7648], ["Ti", 0.5981, 0.6159, 0.5389], ["O", 0.382, 0.3235, 0.3978], ["Sc", 0.6147, 0.3329, 0.7633], ["H", 0.1729, 0.4958, 0.1938], ["H", 0.3746, 0.8861, 0.247], ["H", 0.6076, 0.3591, 0.3115], ["H", 0.6893, 0.1564, 0.2903], ["H", 0.3162, 0.8147, 0.8261], ["H", 0.34, 0.0771, 0.8685], ["H", 0.7633, 0.4574, 0.8553], ["H", 0.7413, 0.2234, 0.9164]]}, "structure_after_r2scan": {"lattice_angstrom": [[11.0, 0.0, 0.0], [-5.5, 9.526, 0.0], [0.0, 0.0, 24.905]], "sites_fractional": [["Mo", 0.0938, 0.6322, 0.0611], ["S", 0.7605, 0.2983, 0.9994], ["S", 0.7605, 0.2983, 0.1241], ["Mo", 0.2603, 0.965, 0.0613], ["S", 0.9272, 0.6323, 0.9984], ["S", 0.9274, 0.6323, 0.124], ["Mo", 0.094, 0.1317, 0.0613], ["S", 0.7606, 0.7986, 0.9985], ["S", 0.7605, 0.7986, 0.1241], ["Mo", 0.2612, 0.4652, 0.0613], ["S", 0.9272, 0.1313, 0.9986], ["S", 0.9274, 0.1315, 0.1242], ["Mo", 0.427, 0.7982, 0.0615], ["S", 0.094, 0.4649, 0.9986], ["S", 0.0934, 0.4649, 0.1231], ["Mo", 0.4274, 0.2982, 0.0614], ["S", 0.0937, 0.965, 0.9985], ["S", 0.0939, 0.9653, 0.124], ["Mo", 0.594, 0.6319, 0.0613], ["S", 0.2611, 0.2984, 0.9986], ["S", 0.2608, 0.2985, 0.1241], ["Mo", 0.7605, 0.9651, 0.0614], ["S", 0.4275, 0.632, 0.9986], ["S", 0.4277, 0.6318, 0.1241], ["Mo", 0.5933, 0.131, 0.0615], ["S", 0.2606, 0.7986, 0.9985], ["S", 0.2602, 0.7984, 0.1242], ["Mo", 0.7608, 0.4657, 0.0614], ["S", 0.4272, 0.1314, 0.9986], ["S", 0.4268, 0.1313, 0.1242], ["Mo", 0.9273, 0.7987, 0.0613], ["S", 0.5941, 0.4653, 0.9986], ["S", 0.5941, 0.4652, 0.1241], ["Mo", 0.9272, 0.2976, 0.0613], ["S", 0.5934, 0.9646, 0.9987], ["S", 0.5939, 0.9648, 0.1242], ["Ti", 0.4194, 0.5801, 0.3871], ["Ti", 0.1361, 0.89, 0.8226], ["O", 0.5704, 0.1855, 0.5483], ["Ti", 0.5945, 0.0434, 0.5818], ["Ti", 0.1917, 0.4903, 0.3049], ["Ti", 0.2288, 0.2556, 0.3505], ["O", 0.9109, 0.9413, 0.3495], ["O", 0.836, 0.9711, 0.4388], ["O", 0.5464, 0.4623, 0.7297], ["O", 0.8658, 0.4969, 0.4163], ["O", 0.7852, 0.13, 0.6034], ["O", 0.0977, 0.7448, 0.6826], ["O", 0.0962, 0.1751, 0.401], ["O", 0.1018, 0.0718, 0.6774], ["O", 0.2521, 0.105, 0.3332], ["Ti", 0.8621, 0.3908, 0.3519], ["Ti", 0.0027, 0.1037, 0.7454], ["O", 0.0335, 0.5029, 0.3256], ["O", 0.1006, 0.526, 0.7248], ["Ti", 0.2113, 0.6719, 0.531], ["O", 0.5926, 0.3462, 0.4669], ["Ti", 0.9569, 0.541, 0.6747], ["O", 0.5059, 0.541, 0.4707], ["O", 0.9507, 0.2039, 0.7057], ["O", 0.26, 0.6626, 0.6069], ["Ti", 0.9179, 0.7238, 0.5672], ["Sc", 0.9739, 0.2977, 0.5725], ["O", 0.7862, 0.4134, 0.6991], ["O", 0.7687, 0.5902, 0.5162], ["Sc", 0.6705, 0.5146, 0.4096], ["Ti", 0.7055, 0.8953, 0.7539], ["Ti", 0.2209, 0.9407, 0.514], ["O", 0.6025, 0.6296, 0.3641], ["Ti", 0.8066, 0.6718, 0.7994], ["O", 0.9751, 0.3983, 0.6414], ["O", 0.1132, 0.9761, 0.7626], ["Ti", 0.4988, 0.8359, 0.4779], ["O", 0.3707, 0.6256, 0.7848], ["O", 0.5981, 0.732, 0.689], ["Sc", 0.9766, 0.4028, 0.4637], ["O", 0.9556, 0.777, 0.8438], ["O", 0.6643, 0.7203, 0.7882], ["O", 0.2405, 0.0185, 0.8731], ["O", 0.439, 0.9861, 0.3635], ["O", 0.6816, 0.9949, 0.6976], ["O", 0.3795, 0.6705, 0.5135], ["N", 0.8497, 0.0452, 0.7972], ["O", 0.691, 0.4094, 0.3421], ["Sc", 0.4325, 0.1655, 0.6099], ["Ti", 0.2846, 0.9944, 0.3791], ["Sc", 0.018, 0.9701, 0.4177], ["Ti", 0.2656, 0.8383, 0.6399], ["O", 0.8663, 0.9159, 0.7107], ["Ti", 0.4904, 0.5938, 0.7419], ["O", 0.3707, 0.2728, 0.6554], ["O", 0.8319, 0.7191, 0.4155], ["O", 0.4743, 0.5734, 0.5843], ["O", 0.1082, 0.8347, 0.3898], ["Sc", 0.9014, 0.1305, 0.3464], ["O", 0.0769, 0.6182, 0.4764], ["O", 0.5798, 0.1385, 0.6538], ["O", 0.5754, 0.9413, 0.7929], ["Sc", 0.5127, 0.4684, 0.6449], ["N", 0.2411, 0.8038, 0.7992], ["O", 0.2933, 0.3016, 0.5087], ["Ti", 0.3963, 0.2656, 0.4603], ["Sc", 0.14, 0.3752, 0.6862], ["Ti", 0.3086, 0.4721, 0.4974], ["N", 0.0291, 0.8452, 0.4935], ["N", 0.7299, 0.4884, 0.8213], ["O", 0.0916, 0.2809, 0.3087], ["Ti", 0.8137, 0.0216, 0.5054], ["Sc", 0.7527, 0.9024, 0.6352], ["Ti", 0.0912, 0.0846, 0.6027], ["O", 0.3303, 0.6583, 0.3421], ["O", 0.1168, 0.2628, 0.6115], ["O", 0.6389, 0.0182, 0.5062], ["N", 0.6851, 0.9472, 0.3362], ["O", 0.1818, 0.2599, 0.7502], ["Sc", 0.4955, 0.0163, 0.7241], ["O", 0.237, 0.5592, 0.2374], ["O", 0.3933, 0.9584, 0.5864], ["Ti", 0.4875, 0.8616, 0.3354], ["O", 0.6595, 0.8071, 0.5077], ["O", 0.8957, 0.2796, 0.397], ["O", 0.8542, 0.3798, 0.5296], ["N", 0.2856, 0.0678, 0.4488], ["O", 0.1406, 0.4628, 0.5288], ["O", 0.7038, 0.1738, 0.8807], ["Sc", 0.7852, 0.2216, 0.6792], ["O", 0.1385, 0.7783, 0.5678], ["O", 0.8058, 0.2382, 0.3003], ["O", 0.2494, 0.4722, 0.4305], ["O", 0.9151, 0.0104, 0.5676], ["O", 0.753, 0.7299, 0.5931], ["N", 0.517, 0.7836, 0.4111], ["Ti", 0.2625, 0.68, 0.7491], ["Ti", 0.0158, 0.8616, 0.6956], ["N", 0.3566, 0.5253, 0.6831], ["O", 0.571, 0.8637, 0.6017], ["Ti", 0.983, 0.7003, 0.4379], ["O", 0.3078, 0.0054, 0.6768], ["O", 0.9021, 0.5869, 0.6107], ["Ti", 0.4231, 0.6862, 0.6393], ["O", 0.8865, 0.6933, 0.7325], ["O", 0.9995, 0.8724, 0.6218], ["Sc", 0.2944, 0.1634, 0.723], ["O", 0.4433, 0.8479, 0.2635], ["O", 0.3354, 0.4493, 0.327], ["N", 0.3768, 0.8033, 0.6917], ["O", 0.2353, 0.0757, 0.5666], ["O", 0.9349, 0.2073, 0.498], ["O", 0.5929, 0.3976, 0.5905], ["O", 0.7118, 0.2058, 0.7608], ["O", 0.3247, 0.8501, 0.4889], ["Ti", 0.6889, 0.3783, 0.5328], ["Ti", 0.7232, 0.1061, 0.8171], ["Ti", 0.7244, 0.8316, 0.3779], ["O", 0.454, 0.164, 0.7619], ["Ti", 0.6242, 0.6426, 0.5342], ["O", 0.4048, 0.3418, 0.3962], ["Sc", 0.6372, 0.3494, 0.7591], ["H", 0.1687, 0.5179, 0.2085], ["H", 0.3887, 0.7591, 0.2447], ["H", 0.6261, 0.374, 0.3125], ["H", 0.7113, 0.1663, 0.2918], ["H", 0.3168, 0.8234, 0.8276], ["H", 0.3387, 0.0844, 0.867], ["H", 0.7605, 0.4651, 0.8566], ["H", 0.7382, 0.216, 0.9153]]}, "definitions": "The barrier for holes is the channel's valence edge less the insulator's, and that for electrons is the insulator's conduction edge less the channel's. By our own rule, the glass's valence edge passes over one filled level for every 20 anions, which in oxides usually puts it 0.2 to 0.7 eV under the highest, and with nitrogen can put it further. Its conduction edge passes over up to as many empty levels that are spread over fewer than ten atoms.", "run_times": ["r²SCAN and HSE06 on the channel in our DFT code, 2 runs (3 to 12 atoms): 8 to 30 s each on 16 vCPUs (AMD EPYC, Intel Xeon).", "melt, quench and vibrations of the glass with PET-MAD, 6 runs (102 atoms): 2,116 to 2,300 s each on 4 vCPUs (AMD EPYC).", "r²SCAN relaxation of the glass in our DFT code, 6 runs (102 atoms): 143 to 603 s each on 16 vCPUs (AMD EPYC, Intel Xeon).", "levels of the glass in our DFT code, once with HSE06 and twice with dielectric-dependent PBE0, 6 runs (102 atoms): 251 to 407 s each on 16 vCPUs (AMD EPYC, Intel Xeon).", "melt and quench of the film with PET-MAD, 16 runs (130 atoms): 1,699 to 2,487 s each on 4 vCPUs (AMD EPYC).", "relaxation of the sheet on the film with PET-MAD and D3, 16 runs (166 atoms): 475 to 849 s each on 4 vCPUs (AMD EPYC).", "r²SCAN+rVV10 relaxation of the stack in our DFT code, 16 runs (166 atoms): 68 to 219 s each on 16 vCPUs (AMD EPYC, Intel Xeon)."]}